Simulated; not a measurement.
{"formula": "Mn2Al3Si3O11(OH)3", "space_group": "P2_1/m", "property": "the elastic constants, and the bulk, shear and Young's moduli", "method": {"name": "small strains, starting from the crystal as relaxed in RPBE", "program": "our DFT code", "run_in": "RPBE", "as_run": ["Our DFT code strained the relaxed crystal, in RPBE."], "in_general": "The cell is strained slightly along each independent direction, its atoms are relaxed, and the elastic constants are read from the stresses, in the ground state's own method and magnetic order. The moduli are Hill's means for a dense polycrystal at 0 K. They say how a perfect crystal gives at first, and nothing of when it yields or breaks. Our DFT code, VASP or ABINIT gives the forces and stresses, and our own scripts fit the constants to them. Outside our DFT code they also relax the atoms, and they correct VASP's stress for its cutoff.", "caveats": ["This is ideal sursassite. The mineral also holds some Ca, Mg and Fe."]}, "notes": ["Our DFT code strained the relaxed crystal, in RPBE."], "structure": {"cell": {"a": 8.872, "b": 5.87, "c": 9.897, "beta": 109.72}, "sites": [["Mn", "2e", 0.2567, 0.25, 0.326], ["Mn", "2e", 0.3313, 0.25, 0.691], ["Al", "2a", 0, 0, 0], ["Al", "2b", 0.5, 0, 0], ["Al", "2c", 0, 0, 0.5], ["H", "2e", 0.0515, 0.25, 0.7274], ["H", "2e", 0.2029, 0.25, 0.9678], ["H", "2e", 0.4529, 0.25, 0.174], ["Si", "2e", 0.6604, 0.25, 0.4889], ["Si", "2e", 0.7058, 0.25, 0.8049], ["Si", "2e", 0.808, 0.25, 0.1933], ["O", "2e", 0.061, 0.25, 0.6301], ["O", "2e", 0.0852, 0.25, 0.9247], ["O", "2e", 0.4156, 0.25, 0.0664], ["O", "2e", 0.4981, 0.25, 0.3514], ["O", "2e", 0.5683, 0.25, 0.8877], ["O", "2e", 0.5953, 0.25, 0.6308], ["O", "2e", 0.9144, 0.25, 0.0844], ["O", "2e", 0.9468, 0.25, 0.3605], ["O", "4f", 0.1873, 0.5168, 0.167], ["O", "4f", 0.2265, 0.5133, 0.4992], ["O", "4f", 0.3071, 0.5232, 0.8346]], "relaxed_in": "RPBE", "starting_structure": "a measured one from the Crystallography Open Database"}, "values": {"bulk_modulus_in_GPa": 111, "shear_modulus_in_GPa": 64, "Young's_modulus_in_GPa": 162}, "notes_on_the_results": {"notes": ["Elastic constants in GPa (atoms relaxed under strains of about 1%, x along a and y in the plane of a and b, averaged over magnetic domains): C₁₁ = 177, C₁₂ = 72.3, C₁₃ = 67.7, C₂₂ = 243, C₂₃ = 45.4, C₃₃ = 224, C₄₄ = 43.2, C₅₅ = 68.8, C₆₆ = 79.3, C₁₅ = 21.6, C₂₅ = 20.9, C₃₅ = −0.2, C₄₆ = 18.2.", "A polycrystal, by Hill's mean: bulk modulus 111 GPa, shear modulus 64.5 GPa, Young's modulus 162 GPa, Poisson's ratio 0.26."]}, "run_times": {"this_calculation": ["Our DFT code, RPBE relaxation in a fixed cell for the elastic constants, 13 runs (100 atoms, 20 k-points, spin-polarised): from 63 s (6 steps) to 2.8 min (5 steps) on 16 vCPUs, summing to 25 min."]}}